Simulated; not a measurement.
{"series": "N on O's site in rutile GeO2, at each charge, as a scatterer of heat", "what_changes": "the charge", "about": "These values are gathered from the members' own records, and the series may have further members that aren't given here. A pair of members is compared in the methods that have both. The methods disagree on it if two put it in opposite orders, each by more than any stated margin, and it's otherwise too close to tell if one is within that margin. Signs are counted likewise. A percentage is null where the mean size is within the margin. Agreement between methods doesn't show that they're right.", "quantities": [{"quantity": "the thermal resistivity that 1e20 defects per cm³ add at 300 K, in m K/kW", "methods_and_checks": ["Each value is from VASP's force constants in that method, our T-matrix for one defect, and phono3py's Boltzmann equation, with our own sum over the three lowest branches. HSE06 and PBEsol take part of their force constants from r²SCAN, so the three aren't independent. Scattering by free carriers is left out, and for dopants that give them the measured added resistivity is typically four times r²SCAN's. For other impurities r²SCAN's is typically off by a factor of 1.6, either way. Both missed our pass mark of 1.5. Defects nearly always lower the conductivity, so the tally of signs says little here."], "members": [{"member": "a charge of 0", "r²SCAN": 0.496, "HSE06": 0.467, "PBEsol": 0.786}, {"member": "a charge of −1", "r²SCAN": 0.807, "HSE06": 0.833, "PBEsol": 0.961}], "agreement": {"all methods": {"on_each_member's_sign": {"agree": 2, "disagree": 0}, "on_each_pair's_order": {"agree": 1, "disagree": 0}}, "HSE06 against r²SCAN": {"on_each_member's_sign": {"agree": 2, "disagree": 0}, "on_each_pair's_order": {"agree": 1, "disagree": 0}, "mean_difference": -0.0015, "mean_absolute_difference_as_percent_of_the_mean_size": 4.2, "mean_absolute_difference_in_changes_between_members_as_percent_of_their_mean_size": 17.7}, "PBEsol against r²SCAN": {"on_each_member's_sign": {"agree": 2, "disagree": 0}, "on_each_pair's_order": {"agree": 1, "disagree": 0}, "mean_difference": 0.222, "mean_absolute_difference_as_percent_of_the_mean_size": 34.1, "mean_absolute_difference_in_changes_between_members_as_percent_of_their_mean_size": 43.7}}}, {"quantity": "the fall in the conductivity, as a mean over directions, at 300 K with 1e20 defects per cm³, in per cent", "methods_and_checks": ["Each value is from VASP's force constants in that method, our T-matrix for one defect, and phono3py's Boltzmann equation, with our own sum over the three lowest branches. HSE06 and PBEsol take part of their force constants from r²SCAN, so the three aren't independent. Scattering by free carriers is left out, and for dopants that give them the measured added resistivity is typically four times r²SCAN's. For other impurities r²SCAN's is typically off by a factor of 1.6, either way. Both missed our pass mark of 1.5. Defects nearly always lower the conductivity, so the tally of signs says little here."], "members": [{"member": "a charge of 0", "r²SCAN": 2.6, "HSE06": 2.4, "PBEsol": 3.4}, {"member": "a charge of −1", "r²SCAN": 4.1, "HSE06": 4.1, "PBEsol": 4.1}], "agreement": {"margin": 1.0, "all methods": {"on_each_member's_sign": {"agree": 2, "disagree": 0}, "on_each_pair's_order": {"agree": 0, "disagree": 0, "too_close_to_tell": 1}}, "HSE06 against r²SCAN": {"on_each_member's_sign": {"agree": 2, "disagree": 0}, "on_each_pair's_order": {"agree": 1, "disagree": 0}, "mean_difference": -0.1, "mean_absolute_difference_as_percent_of_the_mean_size": 3.0, "mean_absolute_difference_in_changes_between_members_as_percent_of_their_mean_size": 13.3}, "PBEsol against r²SCAN": {"on_each_member's_sign": {"agree": 2, "disagree": 0}, "on_each_pair's_order": {"agree": 0, "disagree": 0, "too_close_to_tell": 1}, "mean_difference": 0.4, "mean_absolute_difference_as_percent_of_the_mean_size": 11.9, "mean_absolute_difference_in_changes_between_members_as_percent_of_their_mean_size": 53.3}}}, {"quantity": "the guest's mean stiffness against being moved alone, as a change in per cent from that of the atom that it replaces", "methods_and_checks": ["Each value is from VASP's force constants in that method, our T-matrix for one defect, and phono3py's Boltzmann equation, with our own sum over the three lowest branches. HSE06 and PBEsol take part of their force constants from r²SCAN, so the three aren't independent. Scattering by free carriers is left out, and for dopants that give them the measured added resistivity is typically four times r²SCAN's. For other impurities r²SCAN's is typically off by a factor of 1.6, either way. Both missed our pass mark of 1.5."], "members": [{"member": "a charge of 0", "r²SCAN": 9.0, "HSE06": 9.0, "PBEsol": 10.0}, {"member": "a charge of −1", "r²SCAN": 45.0, "HSE06": 47.0, "PBEsol": 47.0}], "agreement": {"margin": 2.0, "all methods": {"on_each_member's_sign": {"agree": 2, "disagree": 0}, "on_each_pair's_order": {"agree": 1, "disagree": 0}}, "HSE06 against r²SCAN": {"on_each_member's_sign": {"agree": 2, "disagree": 0}, "on_each_pair's_order": {"agree": 1, "disagree": 0}, "mean_difference": 1.0, "mean_absolute_difference_as_percent_of_the_mean_size": 3.7, "mean_absolute_difference_in_changes_between_members_as_percent_of_their_mean_size": 5.6}, "PBEsol against r²SCAN": {"on_each_member's_sign": {"agree": 2, "disagree": 0}, "on_each_pair's_order": {"agree": 1, "disagree": 0}, "mean_difference": 1.5, "mean_absolute_difference_as_percent_of_the_mean_size": 5.6, "mean_absolute_difference_in_changes_between_members_as_percent_of_their_mean_size": 2.8}}}]}